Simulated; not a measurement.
{"material": "amorphous Sc₀.₉Zn₀.₁O₁.₄₅ on GaN", "family": "amorphous insulators on GaN and silicon carbide", "design": {"channel": "GaN", "host": "Sc", "guest": "Zn", "share": 0.1, "nitrogen": 0}, "what": "one periodic stack of amorphous Sc₀.₉Zn₀.₁O₁.₄₅ and GaN(0001), with two interfaces", "formula": "Ga120Sc42Zn5H18N120O77", "method": "Quenched from the melt with the learned potential PET-MAD, and partly relaxed in r²SCAN with the channel's inner planes held. The barriers use this stack's line-up, HSE06 edges for the channel, and dielectric-dependent PBE0 edges for the vibrating glass. The channel is two mirrored halves, whose backs are capped with hydrogen and face each other across a gap.", "check_against_measurements": {"summary": "Barriers for holes were compared with 18 photoemission values from three groups, mostly of simple oxides on GaN. A change of insulator within one group's values was 0.63 eV off, against 1.03 eV for predicting no change, but among the metal oxides alone it was hardly better than predicting no change. Barriers for electrons failed the same check (1.6 eV off, no better than no change), and oxynitrides, the interface's own dipole and the other properties are unchecked.", "properties": {"barrier for holes": {"bar": "missed, with an error in a change of 0.63 eV, where 0.5 was allowed and predicting no change gives 1.03", "least_change_taken_as_resolved": "0.65 eV"}}, "failed": {"barrier for electrons": "an error in a change of 1.63 eV, against a bar of 0.50 and 1.60 for predicting no change"}}, "known_limit": "Against 12 measured cases on GaN and SiC, ten of this method's conduction edges were within about 0.8 eV, as often high as low. MgO's was about 3 eV too low, and that of an oxide of Al and Ti 1.5 eV too high. So a change in the barrier for electrons between insulators was no better than predicting none.", "caveats": ["By our own rule, a cell is partly crystallised if its cations' strongest Bragg peak is over half a perfect crystal's. Glassy ones have 0.15 to 0.4 of it, and some lie between.", "The hybrid's gaps of these glasses can miss those of real films by about 2 eV either way. Silica's is 9.9 eV against a measured 8.9 (Afanas'ev and Stesmans, 2000), and MgO's barriers on GaN are 2.3 eV for holes and 0.1 for electrons, against a measured 1.2 and 2.8 (Supardan and colleagues, 2019)."], "quench_ps": 13.8, "partly_crystallised": false, "strongest_bragg_peak_of_the_cations": 0.271, "barriers_ev": {"electrons": 1.496, "holes": 1.117}, "r2scan_gap_at_one_k_point_ev": 2.408, "largest_force_left_ev_angstrom": 0.029, "structure_from_learned_potential": {"lattice_angstrom": [[9.567, 5.524, 0.0], [-9.567, 5.524, 0.0], [0.0, 0.0, 46.942]], "sites_fractional": [["Ga", 0.0027, 0.5017, 0.5999], ["Ga", 0.1676, 0.8344, 0.5969], ["Ga", 0.0026, 0.003, 0.5968], ["Ga", 0.1691, 0.336, 0.5978], ["Ga", 0.3334, 0.6665, 0.5989], ["Ga", 0.3363, 0.1734, 0.5964], ["Ga", 0.5039, 0.503, 0.5971], ["Ga", 0.6714, 0.8363, 0.5962], ["Ga", 0.5044, 0.0026, 0.5964], ["Ga", 0.6702, 0.3365, 0.5993], ["Ga", 0.8374, 0.6695, 0.5976], ["Ga", 0.8361, 0.1703, 0.5982], ["N", 0.1676, 0.667, 0.5847], ["N", 0.3354, 0.0028, 0.5843], ["N", 0.1683, 0.1692, 0.5834], ["N", 0.336, 0.5026, 0.5843], ["N", 0.501, 0.8331, 0.5842], ["N", 0.5055, 0.3363, 0.5837], ["N", 0.6711, 0.669, 0.5838], ["N", 0.8359, 0.0047, 0.5835], ["N", 0.6698, 0.1704, 0.5844], ["N", 0.8375, 0.5028, 0.5848], ["N", 0.002, 0.8356, 0.5838], ["N", 0.0032, 0.3378, 0.5845], ["Ga", 0.1665, 0.6659, 0.5428], ["Ga", 0.3335, 0.0004, 0.5424], ["Ga", 0.1668, 0.1672, 0.5421], ["Ga", 0.3336, 0.5004, 0.5427], ["Ga", 0.4997, 0.8327, 0.5425], ["Ga", 0.5013, 0.3338, 0.5424], ["Ga", 0.6674, 0.6667, 0.5423], ["Ga", 0.8337, 0.0011, 0.5422], ["Ga", 0.6676, 0.1678, 0.5426], ["Ga", 0.8341, 0.5001, 0.543], ["Ga", 1.0, 0.8334, 0.5422], ["Ga", 0.0005, 0.3343, 0.5429], ["N", 0.0, 0.5, 0.5288], ["N", 0.1667, 0.8333, 0.5288], ["N", 0.0, 0.0, 0.5288], ["N", 0.1667, 0.3333, 0.5288], ["N", 0.3333, 0.6667, 0.5288], ["N", 0.3333, 0.1667, 0.5288], ["N", 0.5, 0.5, 0.5288], ["N", 0.6667, 0.8333, 0.5288], ["N", 0.5, 0.0, 0.5288], ["N", 0.6667, 0.3333, 0.5288], ["N", 0.8333, 0.6667, 0.5288], ["N", 0.8333, 0.1667, 0.5288], ["Ga", 0.0, 0.5, 0.4871], ["Ga", 0.1667, 0.8333, 0.4871], ["Ga", 0.0, 0.0, 0.4871], ["Ga", 0.1667, 0.3333, 0.4871], ["Ga", 0.3333, 0.6667, 0.4871], ["Ga", 0.3333, 0.1667, 0.4871], ["Ga", 0.5, 0.5, 0.4871], ["Ga", 0.6667, 0.8333, 0.4871], ["Ga", 0.5, 0.0, 0.4871], ["Ga", 0.6667, 0.3333, 0.4871], ["Ga", 0.8333, 0.6667, 0.4871], ["Ga", 0.8333, 0.1667, 0.4871], ["N", 0.1667, 0.6667, 0.4734], ["N", 0.3333, 1.0, 0.4734], ["N", 0.1667, 0.1667, 0.4734], ["N", 0.3333, 0.5, 0.4734], ["N", 0.5, 0.8333, 0.4734], ["N", 0.5, 0.3333, 0.4734], ["N", 0.6667, 0.6667, 0.4734], ["N", 0.8333, 1.0, 0.4734], ["N", 0.6667, 0.1667, 0.4734], ["N", 0.8333, 0.5, 0.4734], ["N", 0.0, 0.8333, 0.4734], ["N", 1.0, 0.3333, 0.4734], ["Ga", 0.1667, 0.6667, 0.4317], ["Ga", 0.3333, 1.0, 0.4317], ["Ga", 0.1667, 0.1667, 0.4317], ["Ga", 0.3333, 0.5, 0.4317], ["Ga", 0.5, 0.8333, 0.4317], ["Ga", 0.5, 0.3333, 0.4317], ["Ga", 0.6667, 0.6667, 0.4317], ["Ga", 0.8333, 1.0, 0.4317], ["Ga", 0.6667, 0.1667, 0.4317], ["Ga", 0.8333, 0.5, 0.4317], ["Ga", 0.0, 0.8333, 0.4317], ["Ga", 1.0, 0.3333, 0.4317], ["N", 0.0, 0.5, 0.4181], ["N", 0.1667, 0.8333, 0.4181], ["N", 0.0, 0.0, 0.4181], ["N", 0.1667, 0.3333, 0.4181], ["N", 0.3333, 0.6667, 0.4181], ["N", 0.3333, 0.1667, 0.4181], ["N", 0.5, 0.5, 0.4181], ["N", 0.6667, 0.8333, 0.4181], ["N", 0.5, 0.0, 0.4181], ["N", 0.6667, 0.3333, 0.4181], ["N", 0.8333, 0.6667, 0.4181], ["N", 0.8333, 0.1667, 0.4181], ["Ga", 0.0, 0.5, 0.3764], ["Ga", 0.1667, 0.8333, 0.3764], ["Ga", 0.0, 0.0, 0.3764], ["Ga", 0.1667, 0.3333, 0.3764], ["Ga", 0.3333, 0.6667, 0.3764], ["Ga", 0.3333, 0.1667, 0.3764], ["Ga", 0.5, 0.5, 0.3764], ["Ga", 0.6667, 0.8333, 0.3764], ["Ga", 0.5, 0.0, 0.3764], ["Ga", 0.6667, 0.3333, 0.3764], ["Ga", 0.8333, 0.6667, 0.3764], ["Ga", 0.8333, 0.1667, 0.3764], ["N", 0.1667, 0.6667, 0.3628], ["N", 0.3333, 1.0, 0.3628], ["N", 0.1667, 0.1667, 0.3628], ["N", 0.3333, 0.5, 0.3628], ["N", 0.5, 0.8333, 0.3628], ["N", 0.5, 0.3333, 0.3628], ["N", 0.6667, 0.6667, 0.3628], ["N", 0.8333, 1.0, 0.3628], ["N", 0.6667, 0.1667, 0.3628], ["N", 0.8333, 0.5, 0.3628], ["N", 0.0, 0.8333, 0.3628], ["N", 1.0, 0.3333, 0.3628], ["H", 0.3333, 1.0, 0.341], ["H", 0.1667, 0.1667, 0.341], ["H", 0.3333, 0.5, 0.341], ["H", 0.5, 0.8333, 0.341], ["H", 0.6667, 0.6667, 0.341], ["H", 0.6667, 0.1667, 0.341], ["H", 0.8333, 0.5, 0.341], ["H", 0.0, 0.8333, 0.341], ["H", 1.0, 0.3333, 0.341], ["Ga", 0.9997, 0.4969, 0.0009], ["Ga", 0.1644, 0.8304, 0.9989], ["Ga", 0.999, 0.9977, 0.9992], ["Ga", 0.1658, 0.3302, 0.0011], ["Ga", 0.3321, 0.6639, 0.9993], ["Ga", 0.3316, 0.163, 0.9994], ["Ga", 0.4993, 0.4972, 0.9996], ["Ga", 0.6642, 0.8326, 0.0009], ["Ga", 0.4979, 0.9966, 0.0003], ["Ga", 0.6643, 0.3296, 0.9992], ["Ga", 0.8318, 0.6635, 0.0002], ["Ga", 0.831, 0.1641, 0.0004], ["N", 0.1656, 0.6648, 0.0132], ["N", 0.3305, 0.9959, 0.0134], ["N", 0.1655, 0.1637, 0.0139], ["N", 0.3326, 0.4982, 0.0135], ["N", 0.4962, 0.8302, 0.014], ["N", 0.4986, 0.3303, 0.013], ["N", 0.6665, 0.6648, 0.0136], ["N", 0.8331, 0.9984, 0.0135], ["N", 0.6638, 0.1638, 0.0138], ["N", 0.8319, 0.4971, 0.0134], ["N", 0.9981, 0.8299, 0.0132], ["N", 0.9991, 0.331, 0.0141], ["Ga", 0.167, 0.667, 0.055], ["Ga", 0.3329, 0.9995, 0.055], ["Ga", 0.1667, 0.166, 0.0552], ["Ga", 0.3336, 0.5001, 0.0552], ["Ga", 0.4992, 0.8329, 0.0554], ["Ga", 0.4998, 0.3328, 0.0548], ["Ga", 0.6668, 0.6663, 0.0552], ["Ga", 0.8338, 1.0, 0.0552], ["Ga", 0.6663, 0.1664, 0.0552], ["Ga", 0.8329, 0.4996, 0.0552], ["Ga", 0.0001, 0.8331, 0.0549], ["Ga", 1.0, 0.333, 0.0555], ["N", 0.0, 0.5, 0.069], ["N", 0.1667, 0.8333, 0.069], ["N", 0.0, 0.0, 0.069], ["N", 0.1667, 0.3333, 0.069], ["N", 0.3333, 0.6667, 0.069], ["N", 0.3333, 0.1667, 0.069], ["N", 0.5, 0.5, 0.069], ["N", 0.6667, 0.8333, 0.069], ["N", 0.5, 0.0, 0.069], ["N", 0.6667, 0.3333, 0.069], ["N", 0.8333, 0.6667, 0.069], ["N", 0.8333, 0.1667, 0.069], ["Ga", 0.0, 0.5, 0.1107], ["Ga", 0.1667, 0.8333, 0.1107], ["Ga", 0.0, 0.0, 0.1107], ["Ga", 0.1667, 0.3333, 0.1107], ["Ga", 0.3333, 0.6667, 0.1107], ["Ga", 0.3333, 0.1667, 0.1107], ["Ga", 0.5, 0.5, 0.1107], ["Ga", 0.6667, 0.8333, 0.1107], ["Ga", 0.5, 0.0, 0.1107], ["Ga", 0.6667, 0.3333, 0.1107], ["Ga", 0.8333, 0.6667, 0.1107], ["Ga", 0.8333, 0.1667, 0.1107], ["N", 0.1667, 0.6667, 0.1243], ["N", 0.3333, 1.0, 0.1243], ["N", 0.1667, 0.1667, 0.1243], ["N", 0.3333, 0.5, 0.1243], ["N", 0.5, 0.8333, 0.1243], ["N", 0.5, 0.3333, 0.1243], ["N", 0.6667, 0.6667, 0.1243], ["N", 0.8333, 1.0, 0.1243], ["N", 0.6667, 0.1667, 0.1243], ["N", 0.8333, 0.5, 0.1243], ["N", 0.0, 0.8333, 0.1243], ["N", 1.0, 0.3333, 0.1243], ["Ga", 0.1667, 0.6667, 0.166], ["Ga", 0.3333, 1.0, 0.166], ["Ga", 0.1667, 0.1667, 0.166], ["Ga", 0.3333, 0.5, 0.166], ["Ga", 0.5, 0.8333, 0.166], ["Ga", 0.5, 0.3333, 0.166], ["Ga", 0.6667, 0.6667, 0.166], ["Ga", 0.8333, 1.0, 0.166], ["Ga", 0.6667, 0.1667, 0.166], ["Ga", 0.8333, 0.5, 0.166], ["Ga", 0.0, 0.8333, 0.166], ["Ga", 1.0, 0.3333, 0.166], ["N", 0.0, 0.5, 0.1796], ["N", 0.1667, 0.8333, 0.1796], ["N", 0.0, 0.0, 0.1796], ["N", 0.1667, 0.3333, 0.1796], ["N", 0.3333, 0.6667, 0.1796], ["N", 0.3333, 0.1667, 0.1796], ["N", 0.5, 0.5, 0.1796], ["N", 0.6667, 0.8333, 0.1796], ["N", 0.5, 0.0, 0.1796], ["N", 0.6667, 0.3333, 0.1796], ["N", 0.8333, 0.6667, 0.1796], ["N", 0.8333, 0.1667, 0.1796], ["Ga", 0.0, 0.5, 0.2213], ["Ga", 0.1667, 0.8333, 0.2213], ["Ga", 0.0, 0.0, 0.2213], ["Ga", 0.1667, 0.3333, 0.2213], ["Ga", 0.3333, 0.6667, 0.2213], ["Ga", 0.3333, 0.1667, 0.2213], ["Ga", 0.5, 0.5, 0.2213], ["Ga", 0.6667, 0.8333, 0.2213], ["Ga", 0.5, 0.0, 0.2213], ["Ga", 0.6667, 0.3333, 0.2213], ["Ga", 0.8333, 0.6667, 0.2213], ["Ga", 0.8333, 0.1667, 0.2213], ["N", 0.1667, 0.6667, 0.2349], ["N", 0.3333, 1.0, 0.2349], ["N", 0.1667, 0.1667, 0.2349], ["N", 0.3333, 0.5, 0.2349], ["N", 0.5, 0.8333, 0.2349], ["N", 0.5, 0.3333, 0.2349], ["N", 0.6667, 0.6667, 0.2349], ["N", 0.8333, 1.0, 0.2349], ["N", 0.6667, 0.1667, 0.2349], ["N", 0.8333, 0.5, 0.2349], ["N", 0.0, 0.8333, 0.2349], ["N", 1.0, 0.3333, 0.2349], ["H", 0.3333, 1.0, 0.2567], ["H", 0.1667, 0.1667, 0.2567], ["H", 0.3333, 0.5, 0.2567], ["H", 0.5, 0.8333, 0.2567], ["H", 0.6667, 0.6667, 0.2567], ["H", 0.6667, 0.1667, 0.2567], ["H", 0.8333, 0.5, 0.2567], ["H", 0.0, 0.8333, 0.2567], ["H", 1.0, 0.3333, 0.2567], ["Sc", 0.3449, 0.4947, 0.9358], ["Sc", 0.5235, 0.0401, 0.7117], ["O", 0.3332, 0.4193, 0.7418], ["O", 0.1762, 0.1906, 0.6858], ["O", 0.3254, 0.6574, 0.9594], ["O", 0.5171, 0.3915, 0.6891], ["O", 0.8714, 0.6997, 0.7448], ["Zn", 0.9175, 0.3566, 0.7736], ["O", 0.5399, 0.2965, 0.8497], ["O", 0.317, 0.4869, 0.6875], ["Sc", 0.6646, 0.1579, 0.9369], ["Sc", 0.336, 0.9985, 0.9354], ["O", 0.328, 0.8271, 0.9151], ["O", 0.8345, 0.328, 0.9146], ["O", 0.0541, 0.9373, 0.8032], ["O", 0.1695, 0.8413, 0.6369], ["O", 0.7973, 0.6144, 0.8108], ["O", 0.5038, 0.5088, 0.9605], ["O", 0.6962, 0.3578, 0.6385], ["Sc", 0.7006, 0.4142, 0.8219], ["O", 0.174, 0.3258, 0.6369], ["Sc", 0.8218, 0.9804, 0.8965], ["O", 0.1597, 0.7338, 0.834], ["O", 0.3046, 0.0343, 0.8516], ["O", 0.8563, 0.4264, 0.7415], ["O", 0.6665, 0.9964, 0.9131], ["Sc", 0.8395, 0.3088, 0.8721], ["O", 0.9856, 0.2919, 0.689], ["O", 0.5006, 0.1359, 0.9109], ["Sc", 0.8484, 0.1353, 0.7194], ["Sc", 0.8429, 0.4904, 0.9395], ["O", 0.846, 0.6797, 0.6382], ["O", 0.0076, 0.5123, 0.6402], ["O", 0.1912, 0.2037, 0.8518], ["O", 0.5246, 0.3782, 0.7965], ["O", 0.8301, 0.6561, 0.9591], ["Sc", 0.5001, 0.8317, 0.9332], ["O", 0.9603, 0.2488, 0.8553], ["O", 0.832, 0.1772, 0.9615], ["O", 0.9371, 0.1284, 0.8017], ["Sc", 0.1731, 0.1632, 0.9376], ["O", 0.991, 0.8292, 0.8604], ["O", 0.9943, 0.83, 0.6923], ["O", 0.3418, 0.1793, 0.6361], ["O", 0.1133, 0.6386, 0.6929], ["Sc", 0.4975, 0.1207, 0.8696], ["O", 0.6765, 0.8378, 0.6357], ["O", 0.8712, 0.9833, 0.7461], ["Sc", 0.8191, 0.8146, 0.7195], ["O", 0.3851, 0.0875, 0.7967], ["O", 0.5901, 0.4614, 0.7426], ["O", 0.5043, 0.8727, 0.6942], ["Sc", 0.8364, 0.3314, 0.663], ["O", 0.5038, 0.6644, 0.9165], ["Zn", 0.2048, 0.5616, 0.6676], ["Zn", 0.2164, 0.9159, 0.8149], ["O", 0.1637, 0.3237, 0.9611], ["Sc", 0.8319, 0.8447, 0.6588], ["Sc", 0.6713, 0.5103, 0.6606], ["Sc", 0.1023, 0.285, 0.8233], ["O", 0.1644, 0.9984, 0.9124], ["O", 0.9858, 0.9997, 0.6359], ["Sc", 0.9589, 0.6056, 0.7213], ["O", 0.3356, 0.0202, 0.6932], ["O", 0.866, 0.4812, 0.8543], ["O", 0.0141, 0.992, 0.9603], ["Sc", 0.0211, 0.6884, 0.6612], ["Zn", 0.2035, 0.3991, 0.77], ["O", 0.6265, 0.7219, 0.7423], ["Sc", 0.3401, 0.0134, 0.6513], ["Sc", 0.8713, 0.82, 0.8246], ["O", 0.6181, 0.9824, 0.7997], ["O", 0.6594, 0.0508, 0.7442], ["Zn", 0.1794, 0.5809, 0.8273], ["O", 0.2936, 0.3278, 0.9106], ["O", 0.8242, 0.5046, 0.6881], ["Sc", 0.369, 0.2278, 0.824], ["Sc", 0.3466, 0.3457, 0.6592], ["O", 0.7465, 0.2882, 0.7974], ["Sc", 0.0154, 0.67, 0.8664], ["Sc", 0.5133, 0.8359, 0.655], ["Sc", 0.0468, 0.0708, 0.7745], ["O", 0.2309, 0.2557, 0.793], ["O", 0.8544, 0.1925, 0.6373], ["Sc", 0.6629, 0.6846, 0.9403], ["O", 0.2251, 0.4642, 0.8475], ["O", 0.3184, 0.1438, 0.9604], ["Sc", 0.1655, 0.3408, 0.8824], ["O", 0.8282, 0.8211, 0.9144], ["O", 0.1548, 0.4776, 0.9132], ["Sc", 0.9939, 0.8322, 0.9353], ["O", 0.0984, 0.4456, 0.7948], ["O", 0.6447, 0.8235, 0.9622], ["O", 0.1953, 0.111, 0.743], ["O", 0.497, 0.9935, 0.6363], ["Sc", 0.0035, 0.1662, 0.6583], ["O", 0.8616, 0.9973, 0.6892], ["O", 0.9979, 0.6538, 0.9116], ["Sc", 0.1717, 0.6605, 0.9334], ["Sc", 0.6676, 0.3573, 0.7198], ["Sc", 0.1653, 0.0236, 0.7055], ["Sc", 0.9956, 0.3121, 0.9381], ["Sc", 0.6814, 0.8991, 0.7674], ["O", 0.5157, 0.189, 0.7425], ["Sc", 0.5093, 0.5491, 0.7144], ["O", 0.3395, 0.6758, 0.6384], ["O", 0.0063, 0.1666, 0.9096], ["O", 0.8117, 0.9391, 0.8536], ["Sc", 0.7759, 0.0669, 0.8293], ["Sc", 0.1416, 0.0218, 0.8706], ["O", 0.6886, 0.6829, 0.6871], ["Sc", 0.4049, 0.2826, 0.7606], ["O", 0.0227, 0.2711, 0.7454], ["O", 0.0022, 0.4945, 0.9604], ["O", 0.6975, 0.2052, 0.6959], ["O", 0.4978, 0.9969, 0.9603], ["Sc", 0.1678, 0.3316, 0.7123], ["O", 0.6773, 0.139, 0.8566], ["O", 0.6831, 0.3331, 0.9599], ["O", 0.5097, 0.4903, 0.6359], ["Sc", 0.7053, 0.6203, 0.773], ["O", 0.734, 0.7977, 0.7946], ["O", 0.1593, 0.821, 0.9589], ["Sc", 0.5775, 0.1219, 0.7806]]}, "structure_after_r2scan": {"lattice_angstrom": [[9.567, 5.524, 0.0], [-9.567, 5.524, 0.0], [0.0, 0.0, 46.942]], "sites_fractional": [["Ga", 0.0012, 0.5025, 0.6001], ["Ga", 0.1661, 0.8348, 0.5972], ["Ga", 0.001, 0.0038, 0.597], ["Ga", 0.1675, 0.3361, 0.5979], ["Ga", 0.3321, 0.6675, 0.5987], ["Ga", 0.3348, 0.1741, 0.5969], ["Ga", 0.5012, 0.5029, 0.5973], ["Ga", 0.6694, 0.8369, 0.5962], ["Ga", 0.503, 0.0025, 0.5967], ["Ga", 0.6685, 0.3377, 0.5994], ["Ga", 0.835, 0.6695, 0.5976], ["Ga", 0.8344, 0.1712, 0.5982], ["N", 0.1663, 0.668, 0.5847], ["N", 0.3341, 0.0035, 0.5846], ["N", 0.1672, 0.1696, 0.5836], ["N", 0.3341, 0.5029, 0.5843], ["N", 0.4996, 0.8337, 0.584], ["N", 0.5036, 0.3368, 0.5838], ["N", 0.6689, 0.669, 0.5839], ["N", 0.8345, 0.0054, 0.5835], ["N", 0.6679, 0.1712, 0.5846], ["N", 0.8362, 0.5034, 0.5848], ["N", 0.0005, 0.8361, 0.584], ["N", 0.002, 0.3385, 0.5846], ["Ga", 0.1662, 0.666, 0.5429], ["Ga", 0.3333, 0.0006, 0.5426], ["Ga", 0.1667, 0.1672, 0.5423], ["Ga", 0.3333, 0.5004, 0.5427], ["Ga", 0.4995, 0.8329, 0.5424], ["Ga", 0.5012, 0.3338, 0.5425], ["Ga", 0.6671, 0.6666, 0.5423], ["Ga", 0.8336, 0.0013, 0.5423], ["Ga", 0.6673, 0.1679, 0.5428], ["Ga", 0.834, 0.5002, 0.5431], ["Ga", 0.9998, 0.8336, 0.5424], ["Ga", 0.0005, 0.3345, 0.5429], ["N", 0.0, 0.5, 0.5288], ["N", 0.1667, 0.8333, 0.5288], ["N", 0.0, 0.0, 0.5288], ["N", 0.1667, 0.3333, 0.5288], ["N", 0.3333, 0.6667, 0.5288], ["N", 0.3333, 0.1667, 0.5288], ["N", 0.5, 0.5, 0.5288], ["N", 0.6667, 0.8333, 0.5288], ["N", 0.5, 0.0, 0.5288], ["N", 0.6667, 0.3333, 0.5288], ["N", 0.8333, 0.6667, 0.5288], ["N", 0.8333, 0.1667, 0.5288], ["Ga", 0.0, 0.5, 0.4871], ["Ga", 0.1667, 0.8333, 0.4871], ["Ga", 0.0, 0.0, 0.4871], ["Ga", 0.1667, 0.3333, 0.4871], ["Ga", 0.3333, 0.6667, 0.4871], ["Ga", 0.3333, 0.1667, 0.4871], ["Ga", 0.5, 0.5, 0.4871], ["Ga", 0.6667, 0.8333, 0.4871], ["Ga", 0.5, 0.0, 0.4871], ["Ga", 0.6667, 0.3333, 0.4871], ["Ga", 0.8333, 0.6667, 0.4871], ["Ga", 0.8333, 0.1667, 0.4871], ["N", 0.1667, 0.6667, 0.4734], ["N", 0.3333, 1.0, 0.4734], ["N", 0.1667, 0.1667, 0.4734], ["N", 0.3333, 0.5, 0.4734], ["N", 0.5, 0.8333, 0.4734], ["N", 0.5, 0.3333, 0.4734], ["N", 0.6667, 0.6667, 0.4734], ["N", 0.8333, 1.0, 0.4734], ["N", 0.6667, 0.1667, 0.4734], ["N", 0.8333, 0.5, 0.4734], ["N", 0.0, 0.8333, 0.4734], ["N", 1.0, 0.3333, 0.4734], ["Ga", 0.1667, 0.6667, 0.4317], ["Ga", 0.3333, 1.0, 0.4317], ["Ga", 0.1667, 0.1667, 0.4317], ["Ga", 0.3333, 0.5, 0.4317], ["Ga", 0.5, 0.8333, 0.4317], ["Ga", 0.5, 0.3333, 0.4317], ["Ga", 0.6667, 0.6667, 0.4317], ["Ga", 0.8333, 1.0, 0.4317], ["Ga", 0.6667, 0.1667, 0.4317], ["Ga", 0.8333, 0.5, 0.4317], ["Ga", 0.0, 0.8333, 0.4317], ["Ga", 1.0, 0.3333, 0.4317], ["N", 0.0, 0.5, 0.4181], ["N", 0.1667, 0.8333, 0.4181], ["N", 0.0, 0.0, 0.4181], ["N", 0.1667, 0.3333, 0.4181], ["N", 0.3333, 0.6667, 0.4181], ["N", 0.3333, 0.1667, 0.4181], ["N", 0.5, 0.5, 0.4181], ["N", 0.6667, 0.8333, 0.4181], ["N", 0.5, 0.0, 0.4181], ["N", 0.6667, 0.3333, 0.4181], ["N", 0.8333, 0.6667, 0.4181], ["N", 0.8333, 0.1667, 0.4181], ["Ga", 0.0, 0.5, 0.3764], ["Ga", 0.1667, 0.8333, 0.3764], ["Ga", 0.0, 0.0, 0.3764], ["Ga", 0.1667, 0.3333, 0.3764], ["Ga", 0.3333, 0.6667, 0.3764], ["Ga", 0.3333, 0.1667, 0.3764], ["Ga", 0.5, 0.5, 0.3764], ["Ga", 0.6667, 0.8333, 0.3764], ["Ga", 0.5, 0.0, 0.3764], ["Ga", 0.6667, 0.3333, 0.3764], ["Ga", 0.8333, 0.6667, 0.3764], ["Ga", 0.8333, 0.1667, 0.3764], ["N", 0.1667, 0.6667, 0.3628], ["N", 0.3333, 1.0, 0.3628], ["N", 0.1667, 0.1667, 0.3628], ["N", 0.3333, 0.5, 0.3628], ["N", 0.5, 0.8333, 0.3628], ["N", 0.5, 0.3333, 0.3628], ["N", 0.6667, 0.6667, 0.3628], ["N", 0.8333, 1.0, 0.3628], ["N", 0.6667, 0.1667, 0.3628], ["N", 0.8333, 0.5, 0.3628], ["N", 0.0, 0.8333, 0.3628], ["N", 1.0, 0.3333, 0.3628], ["H", 0.3333, 1.0, 0.341], ["H", 0.1667, 0.1667, 0.341], ["H", 0.3333, 0.5, 0.341], ["H", 0.5, 0.8333, 0.341], ["H", 0.6667, 0.6667, 0.341], ["H", 0.6667, 0.1667, 0.341], ["H", 0.8333, 0.5, 0.341], ["H", 0.0, 0.8333, 0.341], ["H", 1.0, 0.3333, 0.341], ["Ga", 0.0003, 0.4967, 0.0008], ["Ga", 0.1646, 0.8296, 0.9989], ["Ga", 0.9994, 0.9968, 0.9994], ["Ga", 0.1661, 0.3296, 0.0011], ["Ga", 0.3325, 0.6633, 0.9993], ["Ga", 0.3317, 0.1625, 0.9994], ["Ga", 0.4995, 0.4967, 0.9995], ["Ga", 0.6644, 0.832, 0.0008], ["Ga", 0.4979, 0.9962, 0.0004], ["Ga", 0.6648, 0.3293, 0.9994], ["Ga", 0.8319, 0.663, 0.0002], ["Ga", 0.8313, 0.1634, 0.0004], ["N", 0.1663, 0.6644, 0.0132], ["N", 0.3307, 0.9954, 0.0134], ["N", 0.1659, 0.1632, 0.0138], ["N", 0.333, 0.4978, 0.0135], ["N", 0.4965, 0.8299, 0.0139], ["N", 0.4989, 0.3298, 0.013], ["N", 0.6667, 0.6643, 0.0136], ["N", 0.8334, 0.9978, 0.0135], ["N", 0.6642, 0.1632, 0.0138], ["N", 0.8327, 0.497, 0.0133], ["N", 0.9986, 0.8292, 0.0132], ["N", 0.9995, 0.3307, 0.0139], ["Ga", 0.1671, 0.6669, 0.055], ["Ga", 0.3328, 0.9994, 0.0549], ["Ga", 0.1667, 0.1661, 0.0552], ["Ga", 0.3336, 0.5001, 0.0551], ["Ga", 0.4992, 0.8329, 0.0553], ["Ga", 0.4998, 0.3328, 0.0548], ["Ga", 0.6668, 0.6663, 0.0551], ["Ga", 0.8338, 0.9999, 0.0551], ["Ga", 0.6662, 0.1663, 0.0552], ["Ga", 0.8331, 0.4996, 0.0551], ["Ga", 0.0, 0.8329, 0.0549], ["Ga", 0.0, 0.333, 0.0554], ["N", 0.0, 0.5, 0.069], ["N", 0.1667, 0.8333, 0.069], ["N", 0.0, 0.0, 0.069], ["N", 0.1667, 0.3333, 0.069], ["N", 0.3333, 0.6667, 0.069], ["N", 0.3333, 0.1667, 0.069], ["N", 0.5, 0.5, 0.069], ["N", 0.6667, 0.8333, 0.069], ["N", 0.5, 0.0, 0.069], ["N", 0.6667, 0.3333, 0.069], ["N", 0.8333, 0.6667, 0.069], ["N", 0.8333, 0.1667, 0.069], ["Ga", 0.0, 0.5, 0.1107], ["Ga", 0.1667, 0.8333, 0.1107], ["Ga", 0.0, 0.0, 0.1107], ["Ga", 0.1667, 0.3333, 0.1107], ["Ga", 0.3333, 0.6667, 0.1107], ["Ga", 0.3333, 0.1667, 0.1107], ["Ga", 0.5, 0.5, 0.1107], ["Ga", 0.6667, 0.8333, 0.1107], ["Ga", 0.5, 0.0, 0.1107], ["Ga", 0.6667, 0.3333, 0.1107], ["Ga", 0.8333, 0.6667, 0.1107], ["Ga", 0.8333, 0.1667, 0.1107], ["N", 0.1667, 0.6667, 0.1243], ["N", 0.3333, 1.0, 0.1243], ["N", 0.1667, 0.1667, 0.1243], ["N", 0.3333, 0.5, 0.1243], ["N", 0.5, 0.8333, 0.1243], ["N", 0.5, 0.3333, 0.1243], ["N", 0.6667, 0.6667, 0.1243], ["N", 0.8333, 1.0, 0.1243], ["N", 0.6667, 0.1667, 0.1243], ["N", 0.8333, 0.5, 0.1243], ["N", 0.0, 0.8333, 0.1243], ["N", 1.0, 0.3333, 0.1243], ["Ga", 0.1667, 0.6667, 0.166], ["Ga", 0.3333, 1.0, 0.166], ["Ga", 0.1667, 0.1667, 0.166], ["Ga", 0.3333, 0.5, 0.166], ["Ga", 0.5, 0.8333, 0.166], ["Ga", 0.5, 0.3333, 0.166], ["Ga", 0.6667, 0.6667, 0.166], ["Ga", 0.8333, 1.0, 0.166], ["Ga", 0.6667, 0.1667, 0.166], ["Ga", 0.8333, 0.5, 0.166], ["Ga", 0.0, 0.8333, 0.166], ["Ga", 1.0, 0.3333, 0.166], ["N", 0.0, 0.5, 0.1796], ["N", 0.1667, 0.8333, 0.1796], ["N", 0.0, 0.0, 0.1796], ["N", 0.1667, 0.3333, 0.1796], ["N", 0.3333, 0.6667, 0.1796], ["N", 0.3333, 0.1667, 0.1796], ["N", 0.5, 0.5, 0.1796], ["N", 0.6667, 0.8333, 0.1796], ["N", 0.5, 0.0, 0.1796], ["N", 0.6667, 0.3333, 0.1796], ["N", 0.8333, 0.6667, 0.1796], ["N", 0.8333, 0.1667, 0.1796], ["Ga", 0.0, 0.5, 0.2213], ["Ga", 0.1667, 0.8333, 0.2213], ["Ga", 0.0, 0.0, 0.2213], ["Ga", 0.1667, 0.3333, 0.2213], ["Ga", 0.3333, 0.6667, 0.2213], ["Ga", 0.3333, 0.1667, 0.2213], ["Ga", 0.5, 0.5, 0.2213], ["Ga", 0.6667, 0.8333, 0.2213], ["Ga", 0.5, 0.0, 0.2213], ["Ga", 0.6667, 0.3333, 0.2213], ["Ga", 0.8333, 0.6667, 0.2213], ["Ga", 0.8333, 0.1667, 0.2213], ["N", 0.1667, 0.6667, 0.2349], ["N", 0.3333, 1.0, 0.2349], ["N", 0.1667, 0.1667, 0.2349], ["N", 0.3333, 0.5, 0.2349], ["N", 0.5, 0.8333, 0.2349], ["N", 0.5, 0.3333, 0.2349], ["N", 0.6667, 0.6667, 0.2349], ["N", 0.8333, 1.0, 0.2349], ["N", 0.6667, 0.1667, 0.2349], ["N", 0.8333, 0.5, 0.2349], ["N", 0.0, 0.8333, 0.2349], ["N", 1.0, 0.3333, 0.2349], ["H", 0.3333, 1.0, 0.2567], ["H", 0.1667, 0.1667, 0.2567], ["H", 0.3333, 0.5, 0.2567], ["H", 0.5, 0.8333, 0.2567], ["H", 0.6667, 0.6667, 0.2567], ["H", 0.6667, 0.1667, 0.2567], ["H", 0.8333, 0.5, 0.2567], ["H", 0.0, 0.8333, 0.2567], ["H", 1.0, 0.3333, 0.2567], ["Sc", 0.3436, 0.4928, 0.9357], ["Sc", 0.5159, 0.0449, 0.7122], ["O", 0.3205, 0.4121, 0.7414], ["O", 0.1687, 0.1981, 0.6874], ["O", 0.3243, 0.6559, 0.9595], ["O", 0.511, 0.3957, 0.6898], ["O", 0.8722, 0.7129, 0.7443], ["Zn", 0.9086, 0.3569, 0.7731], ["O", 0.5254, 0.2809, 0.8498], ["O", 0.3117, 0.495, 0.6874], ["Sc", 0.6627, 0.1565, 0.9372], ["Sc", 0.3341, 0.9965, 0.9355], ["O", 0.3274, 0.8257, 0.9152], ["O", 0.8328, 0.3255, 0.9147], ["O", 0.0486, 0.9258, 0.8059], ["O", 0.1657, 0.8423, 0.6371], ["O", 0.7736, 0.6046, 0.8111], ["O", 0.5026, 0.5077, 0.9606], ["O", 0.6901, 0.3609, 0.6386], ["Sc", 0.6854, 0.4033, 0.8222], ["O", 0.1697, 0.3258, 0.6371], ["Sc", 0.8199, 0.98, 0.8967], ["O", 0.1468, 0.7184, 0.8352], ["O", 0.2922, 0.0194, 0.853], ["O", 0.8471, 0.437, 0.7425], ["O", 0.6656, 0.9957, 0.9135], ["Sc", 0.828, 0.299, 0.8721], ["O", 0.9757, 0.2955, 0.6883], ["O", 0.499, 0.1329, 0.9112], ["Sc", 0.8407, 0.1381, 0.7193], ["Sc", 0.8422, 0.4882, 0.9396], ["O", 0.8397, 0.6807, 0.6381], ["O", 0.0041, 0.5149, 0.6404], ["O", 0.1811, 0.1929, 0.8521], ["O", 0.5053, 0.3453, 0.7965], ["O", 0.8286, 0.6545, 0.9593], ["Sc", 0.4995, 0.8303, 0.9333], ["O", 0.9509, 0.2411, 0.8553], ["O", 0.8314, 0.1756, 0.9616], ["O", 0.9291, 0.1188, 0.8016], ["Sc", 0.1716, 0.1609, 0.9377], ["O", 0.9782, 0.8155, 0.8618], ["O", 0.9859, 0.8309, 0.6915], ["O", 0.3365, 0.1788, 0.6367], ["O", 0.1064, 0.6421, 0.693], ["Sc", 0.4873, 0.1081, 0.87], ["O", 0.6723, 0.8395, 0.6354], ["O", 0.8681, 0.9899, 0.7451], ["Sc", 0.8121, 0.8213, 0.7186], ["O", 0.3721, 0.0607, 0.798], ["O", 0.5828, 0.4658, 0.7438], ["O", 0.4935, 0.8774, 0.6942], ["Sc", 0.8288, 0.3329, 0.6633], ["O", 0.5025, 0.663, 0.9164], ["Zn", 0.1974, 0.5672, 0.6667], ["Zn", 0.2101, 0.8981, 0.8162], ["O", 0.163, 0.3224, 0.9612], ["Sc", 0.828, 0.8475, 0.6584], ["Sc", 0.6642, 0.5132, 0.6609], ["Sc", 0.0929, 0.2743, 0.8235], ["O", 0.161, 0.9946, 0.9128], ["O", 0.983, 0.0031, 0.636], ["Sc", 0.9523, 0.6119, 0.721], ["O", 0.3301, 0.0281, 0.6933], ["O", 0.8491, 0.4705, 0.8548], ["O", 0.0134, 0.9901, 0.9606], ["Sc", 0.0139, 0.691, 0.6611], ["Zn", 0.1854, 0.3811, 0.7698], ["O", 0.6217, 0.7262, 0.7423], ["Sc", 0.3373, 0.0132, 0.6517], ["Sc", 0.8607, 0.8103, 0.8264], ["O", 0.6116, 0.9789, 0.7996], ["O", 0.6533, 0.0527, 0.7442], ["Zn", 0.1699, 0.5688, 0.8271], ["O", 0.2921, 0.3254, 0.9107], ["O", 0.8166, 0.508, 0.6883], ["Sc", 0.3536, 0.2055, 0.824], ["Sc", 0.3403, 0.3456, 0.6599], ["O", 0.74, 0.2841, 0.7976], ["Sc", 0.0031, 0.657, 0.8672], ["Sc", 0.509, 0.8341, 0.6557], ["Sc", 0.0357, 0.0497, 0.7761], ["O", 0.2176, 0.2413, 0.7927], ["O", 0.8488, 0.195, 0.6372], ["Sc", 0.6614, 0.6828, 0.9401], ["O", 0.2188, 0.4547, 0.8472], ["O", 0.3173, 0.1424, 0.9606], ["Sc", 0.1624, 0.3352, 0.8826], ["O", 0.8275, 0.822, 0.9148], ["O", 0.1541, 0.4757, 0.9133], ["Sc", 0.992, 0.8299, 0.9356], ["O", 0.0875, 0.435, 0.7953], ["O", 0.6434, 0.8212, 0.9623], ["O", 0.1854, 0.0933, 0.7445], ["O", 0.4921, 0.9905, 0.6363], ["Sc", 0.9971, 0.1687, 0.6583], ["O", 0.855, 0.9998, 0.6885], ["O", 0.9944, 0.6494, 0.9121], ["Sc", 0.171, 0.6582, 0.9334], ["Sc", 0.6603, 0.3621, 0.7204], ["Sc", 0.1572, 0.0261, 0.7057], ["Sc", 0.9943, 0.3103, 0.9381], ["Sc", 0.68, 0.9047, 0.7673], ["O", 0.5084, 0.1905, 0.7429], ["Sc", 0.5015, 0.5513, 0.7152], ["O", 0.3363, 0.6778, 0.6381], ["O", 0.0051, 0.1648, 0.9098], ["O", 0.8054, 0.9323, 0.8539], ["Sc", 0.7678, 0.0593, 0.8293], ["Sc", 0.1293, 0.0103, 0.8709], ["O", 0.6798, 0.6861, 0.6869], ["Sc", 0.3919, 0.2775, 0.7602], ["O", 0.0099, 0.2816, 0.7443], ["O", 0.002, 0.4931, 0.9604], ["O", 0.6908, 0.21, 0.6964], ["O", 0.4963, 0.995, 0.9605], ["Sc", 0.1581, 0.3454, 0.7113], ["O", 0.6677, 0.1284, 0.8567], ["O", 0.683, 0.3317, 0.9603], ["O", 0.5019, 0.4896, 0.6362], ["Sc", 0.7101, 0.6311, 0.7719], ["O", 0.7493, 0.8121, 0.7932], ["O", 0.1583, 0.8186, 0.959], ["Sc", 0.5675, 0.1188, 0.7811]]}, "definitions": "The barrier for holes is the channel's valence edge less the insulator's, and that for electrons is the insulator's conduction edge less the channel's. By our own rule, the glass's valence edge passes over one filled level for every 20 anions, which in oxides usually puts it 0.2 to 0.7 eV under the highest, and with nitrogen can put it further. Its conduction edge passes over up to as many empty levels that are spread over fewer than ten atoms.", "run_times": ["r²SCAN and HSE06 on the channel's crystal (4 atoms): 11 s on 16 vCPUs (Intel Xeon).", "melt, quench and vibrations of the glass with PET-MAD, 6 runs (108 atoms): 1,256 to 1,383 s each on 4 vCPUs (Intel Xeon).", "r²SCAN relaxation of the glass in the DFT code, 6 runs (108 atoms): 131 to 794 s each on 16 vCPUs (AMD EPYC, Intel Xeon).", "levels of the glass in the DFT code, once with HSE06 and twice with dielectric-dependent PBE0, 6 runs (108 atoms): 281 to 437 s each on 16 vCPUs (AMD EPYC, Intel Xeon).", "melt and quench of the insulator on the channel with PET-MAD, 10 runs (292 atoms): 630 to 2,681 s each on 16 vCPUs (AMD EPYC, Intel Xeon).", "r²SCAN relaxation of the stack in the DFT code, 10 runs (382 atoms): 422 to 757 s each on 16 vCPUs (AMD EPYC, Intel Xeon)."]}